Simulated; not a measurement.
{"material": "amorphous Be₂Tm₂O₅ on GaN", "family": "amorphous insulators on GaN and silicon carbide", "design": {"channel": "GaN", "host": "Tm", "guest": "Be", "share": 0.5, "nitrogen": 0}, "what": "one periodic stack of amorphous Be₂Tm₂O₅ and GaN(0001), with two interfaces", "formula": "Be28Ga120Tm28H18N120O79", "method": "Quenched from the melt with the learned potential PET-MAD, and partly relaxed in r²SCAN (our DFT code) with the channel's inner planes held. The barriers use this stack's line-up, HSE06 edges for the channel, and dielectric-dependent PBE0 edges for the vibrating glass. The channel is two mirrored halves, whose backs are capped with hydrogen and face each other across a gap.", "check_against_measurements": {"summary": "Barriers for holes were compared with 18 photoemission values from three groups, mostly of simple oxides on GaN. A change of insulator within one group's values was 0.63 eV off, against 1.03 eV for predicting no change, but among the metal oxides alone it was hardly better than predicting no change. Barriers for electrons failed the same check (1.6 eV off, no better than no change), and oxynitrides, the interface's own dipole and the other properties are unchecked.", "properties": {"barrier for holes": {"bar": "missed, with an error in a change of 0.63 eV, where 0.5 was allowed and predicting no change gives 1.03", "least_change_taken_as_resolved": "0.65 eV"}}, "failed": {"barrier for electrons": "an error in a change of 1.63 eV, against a bar of 0.50 and 1.60 for predicting no change"}}, "known_limit": "Against 12 measured cases on GaN and SiC, ten of this method's conduction edges were within about 0.8 eV, as often high as low. MgO's was about 3 eV too low, and that of an oxide of Al and Ti 1.5 eV too high. So a change in the barrier for electrons between insulators was no better than predicting none. Where our DFT code holds a lanthanide's 4f shell in the core, it uses pslibrary's PAW files with an added f projector. That projector was set by agreement with VASP, so a repeat in VASP isn't wholly independent.", "caveats": ["The learned potential treated Tm as Lu. DFT has Tm with its 4f shell in the core, so the edges leave out any 4f levels.", "By our own rule, a cell is partly crystallised if its cations' strongest Bragg peak is over half a perfect crystal's. Glassy ones have 0.15 to 0.4 of it, and some lie between.", "The hybrid's gaps of these glasses can miss those of real films by about 2 eV either way. Silica's is 9.9 eV against a measured 8.9 (Afanas'ev and Stesmans, 2000), and MgO's barriers on GaN are 2.3 eV for holes and 0.1 for electrons, against a measured 1.2 and 2.8 (Supardan and colleagues, 2019)."], "quench_ps": 14.1, "partly_crystallised": false, "strongest_bragg_peak_of_the_cations": 0.185, "barriers_ev": {"electrons": 2.088, "holes": 1.173}, "r2scan_gap_at_one_k_point_ev": 1.972, "largest_force_left_ev_angstrom": 0.059, "structure_from_learned_potential": {"lattice_angstrom": [[9.567, 5.524, 0.0], [-9.567, 5.524, 0.0], [0.0, 0.0, 45.293]], "sites_fractional": [["Ga", 0.997, 0.4999, 0.6181], ["Ga", 0.1652, 0.8339, 0.6223], ["Ga", 0.9994, 0.0015, 0.6204], ["Ga", 0.1618, 0.3326, 0.6158], ["Ga", 0.3285, 0.6668, 0.6169], ["Ga", 0.3271, 0.1652, 0.6192], ["Ga", 0.4898, 0.5028, 0.6217], ["Ga", 0.6678, 0.8385, 0.6241], ["Ga", 0.4998, 0.002, 0.6221], ["Ga", 0.6637, 0.3414, 0.6156], ["Ga", 0.8341, 0.6697, 0.6238], ["Ga", 0.8302, 0.171, 0.615], ["N", 0.1612, 0.6695, 0.6051], ["N", 0.3331, 0.9992, 0.6065], ["N", 0.1633, 0.1659, 0.6045], ["N", 0.3288, 0.4999, 0.6034], ["N", 0.5018, 0.837, 0.6072], ["N", 0.4921, 0.3366, 0.606], ["N", 0.6645, 0.6689, 0.6088], ["N", 0.8314, 0.0006, 0.6064], ["N", 0.6593, 0.168, 0.6045], ["N", 0.8339, 0.5073, 0.6048], ["N", 0.9987, 0.834, 0.6068], ["N", 0.9978, 0.3359, 0.6026], ["Ga", 0.1656, 0.6676, 0.5621], ["Ga", 0.3334, 0.999, 0.563], ["Ga", 0.166, 0.1658, 0.5617], ["Ga", 0.3337, 0.5001, 0.5613], ["Ga", 0.5016, 0.8348, 0.5631], ["Ga", 0.4978, 0.3341, 0.5623], ["Ga", 0.6669, 0.6672, 0.5641], ["Ga", 0.8329, 0.9985, 0.5626], ["Ga", 0.6644, 0.1659, 0.5616], ["Ga", 0.8343, 0.5025, 0.5619], ["Ga", 0.9999, 0.8325, 0.5633], ["Ga", 0.0002, 0.3344, 0.5606], ["N", 0.0, 0.5, 0.548], ["N", 0.1667, 0.8333, 0.548], ["N", 0.0, 0.0, 0.548], ["N", 0.1667, 0.3333, 0.548], ["N", 0.3333, 0.6667, 0.548], ["N", 0.3333, 0.1667, 0.548], ["N", 0.5, 0.5, 0.548], ["N", 0.6667, 0.8333, 0.548], ["N", 0.5, 0.0, 0.548], ["N", 0.6667, 0.3333, 0.548], ["N", 0.8333, 0.6667, 0.548], ["N", 0.8333, 0.1667, 0.548], ["Ga", 0.0, 0.5, 0.5048], ["Ga", 0.1667, 0.8333, 0.5048], ["Ga", 0.0, 0.0, 0.5048], ["Ga", 0.1667, 0.3333, 0.5048], ["Ga", 0.3333, 0.6667, 0.5048], ["Ga", 0.3333, 0.1667, 0.5048], ["Ga", 0.5, 0.5, 0.5048], ["Ga", 0.6667, 0.8333, 0.5048], ["Ga", 0.5, 0.0, 0.5048], ["Ga", 0.6667, 0.3333, 0.5048], ["Ga", 0.8333, 0.6667, 0.5048], ["Ga", 0.8333, 0.1667, 0.5048], ["N", 0.1667, 0.6667, 0.4907], ["N", 0.3333, 1.0, 0.4907], ["N", 0.1667, 0.1667, 0.4907], ["N", 0.3333, 0.5, 0.4907], ["N", 0.5, 0.8333, 0.4907], ["N", 0.5, 0.3333, 0.4907], ["N", 0.6667, 0.6667, 0.4907], ["N", 0.8333, 1.0, 0.4907], ["N", 0.6667, 0.1667, 0.4907], ["N", 0.8333, 0.5, 0.4907], ["N", 0.0, 0.8333, 0.4907], ["N", 1.0, 0.3333, 0.4907], ["Ga", 0.1667, 0.6667, 0.4474], ["Ga", 0.3333, 1.0, 0.4474], ["Ga", 0.1667, 0.1667, 0.4474], ["Ga", 0.3333, 0.5, 0.4474], ["Ga", 0.5, 0.8333, 0.4474], ["Ga", 0.5, 0.3333, 0.4474], ["Ga", 0.6667, 0.6667, 0.4474], ["Ga", 0.8333, 1.0, 0.4474], ["Ga", 0.6667, 0.1667, 0.4474], ["Ga", 0.8333, 0.5, 0.4474], ["Ga", 0.0, 0.8333, 0.4474], ["Ga", 1.0, 0.3333, 0.4474], ["N", 0.0, 0.5, 0.4333], ["N", 0.1667, 0.8333, 0.4333], ["N", 0.0, 0.0, 0.4333], ["N", 0.1667, 0.3333, 0.4333], ["N", 0.3333, 0.6667, 0.4333], ["N", 0.3333, 0.1667, 0.4333], ["N", 0.5, 0.5, 0.4333], ["N", 0.6667, 0.8333, 0.4333], ["N", 0.5, 0.0, 0.4333], ["N", 0.6667, 0.3333, 0.4333], ["N", 0.8333, 0.6667, 0.4333], ["N", 0.8333, 0.1667, 0.4333], ["Ga", 0.0, 0.5, 0.3901], ["Ga", 0.1667, 0.8333, 0.3901], ["Ga", 0.0, 0.0, 0.3901], ["Ga", 0.1667, 0.3333, 0.3901], ["Ga", 0.3333, 0.6667, 0.3901], ["Ga", 0.3333, 0.1667, 0.3901], ["Ga", 0.5, 0.5, 0.3901], ["Ga", 0.6667, 0.8333, 0.3901], ["Ga", 0.5, 0.0, 0.3901], ["Ga", 0.6667, 0.3333, 0.3901], ["Ga", 0.8333, 0.6667, 0.3901], ["Ga", 0.8333, 0.1667, 0.3901], ["N", 0.1667, 0.6667, 0.376], ["N", 0.3333, 1.0, 0.376], ["N", 0.1667, 0.1667, 0.376], ["N", 0.3333, 0.5, 0.376], ["N", 0.5, 0.8333, 0.376], ["N", 0.5, 0.3333, 0.376], ["N", 0.6667, 0.6667, 0.376], ["N", 0.8333, 1.0, 0.376], ["N", 0.6667, 0.1667, 0.376], ["N", 0.8333, 0.5, 0.376], ["N", 0.0, 0.8333, 0.376], ["N", 1.0, 0.3333, 0.376], ["H", 0.3333, 1.0, 0.3534], ["H", 0.1667, 0.1667, 0.3534], ["H", 0.3333, 0.5, 0.3534], ["H", 0.5, 0.8333, 0.3534], ["H", 0.6667, 0.6667, 0.3534], ["H", 0.6667, 0.1667, 0.3534], ["H", 0.8333, 0.5, 0.3534], ["H", 0.0, 0.8333, 0.3534], ["H", 1.0, 0.3333, 0.3534], ["Ga", 0.9931, 0.4911, 0.9996], ["Ga", 0.1675, 0.8361, 0.9995], ["Ga", 0.0035, 0.0051, 0.0004], ["Ga", 0.1721, 0.3391, 0.9992], ["Ga", 0.3341, 0.6673, 0.0065], ["Ga", 0.3374, 0.1673, 0.9982], ["Ga", 0.5014, 0.4934, 0.001], ["Ga", 0.6729, 0.833, 0.9987], ["Ga", 0.5005, 0.0031, 0.0002], ["Ga", 0.6644, 0.3284, 0.0042], ["Ga", 0.834, 0.661, 0.0007], ["Ga", 0.8289, 0.1604, 0.9999], ["N", 0.1636, 0.664, 0.0127], ["N", 0.3327, 0.9999, 0.0146], ["N", 0.1732, 0.1723, 0.0131], ["N", 0.3376, 0.5029, 0.0149], ["N", 0.5037, 0.8344, 0.0126], ["N", 0.4976, 0.3284, 0.0162], ["N", 0.6665, 0.6644, 0.0134], ["N", 0.834, 0.9976, 0.0146], ["N", 0.667, 0.1626, 0.0162], ["N", 0.8333, 0.4965, 0.0158], ["N", 0.0002, 0.8337, 0.0137], ["N", 0.9999, 0.3275, 0.0135], ["Ga", 0.1645, 0.6665, 0.0576], ["Ga", 0.3334, 0.001, 0.0572], ["Ga", 0.1683, 0.1675, 0.0567], ["Ga", 0.3337, 0.4986, 0.0583], ["Ga", 0.5026, 0.8355, 0.0576], ["Ga", 0.4988, 0.3319, 0.0583], ["Ga", 0.6668, 0.6666, 0.057], ["Ga", 0.8338, 0.0001, 0.0573], ["Ga", 0.6672, 0.166, 0.0582], ["Ga", 0.8334, 0.4998, 0.0582], ["Ga", 0.0, 0.8338, 0.057], ["Ga", 0.9997, 0.3319, 0.0569], ["N", 0.0, 0.5, 0.0715], ["N", 0.1667, 0.8333, 0.0715], ["N", 0.0, 0.0, 0.0715], ["N", 0.1667, 0.3333, 0.0715], ["N", 0.3333, 0.6667, 0.0715], ["N", 0.3333, 0.1667, 0.0715], ["N", 0.5, 0.5, 0.0715], ["N", 0.6667, 0.8333, 0.0715], ["N", 0.5, 0.0, 0.0715], ["N", 0.6667, 0.3333, 0.0715], ["N", 0.8333, 0.6667, 0.0715], ["N", 0.8333, 0.1667, 0.0715], ["Ga", 0.0, 0.5, 0.1147], ["Ga", 0.1667, 0.8333, 0.1147], ["Ga", 0.0, 0.0, 0.1147], ["Ga", 0.1667, 0.3333, 0.1147], ["Ga", 0.3333, 0.6667, 0.1147], ["Ga", 0.3333, 0.1667, 0.1147], ["Ga", 0.5, 0.5, 0.1147], ["Ga", 0.6667, 0.8333, 0.1147], ["Ga", 0.5, 0.0, 0.1147], ["Ga", 0.6667, 0.3333, 0.1147], ["Ga", 0.8333, 0.6667, 0.1147], ["Ga", 0.8333, 0.1667, 0.1147], ["N", 0.1667, 0.6667, 0.1288], ["N", 0.3333, 1.0, 0.1288], ["N", 0.1667, 0.1667, 0.1288], ["N", 0.3333, 0.5, 0.1288], ["N", 0.5, 0.8333, 0.1288], ["N", 0.5, 0.3333, 0.1288], ["N", 0.6667, 0.6667, 0.1288], ["N", 0.8333, 1.0, 0.1288], ["N", 0.6667, 0.1667, 0.1288], ["N", 0.8333, 0.5, 0.1288], ["N", 0.0, 0.8333, 0.1288], ["N", 1.0, 0.3333, 0.1288], ["Ga", 0.1667, 0.6667, 0.172], ["Ga", 0.3333, 1.0, 0.172], ["Ga", 0.1667, 0.1667, 0.172], ["Ga", 0.3333, 0.5, 0.172], ["Ga", 0.5, 0.8333, 0.172], ["Ga", 0.5, 0.3333, 0.172], ["Ga", 0.6667, 0.6667, 0.172], ["Ga", 0.8333, 1.0, 0.172], ["Ga", 0.6667, 0.1667, 0.172], ["Ga", 0.8333, 0.5, 0.172], ["Ga", 0.0, 0.8333, 0.172], ["Ga", 1.0, 0.3333, 0.172], ["N", 0.0, 0.5, 0.1862], ["N", 0.1667, 0.8333, 0.1862], ["N", 0.0, 0.0, 0.1862], ["N", 0.1667, 0.3333, 0.1862], ["N", 0.3333, 0.6667, 0.1862], ["N", 0.3333, 0.1667, 0.1862], ["N", 0.5, 0.5, 0.1862], ["N", 0.6667, 0.8333, 0.1862], ["N", 0.5, 0.0, 0.1862], ["N", 0.6667, 0.3333, 0.1862], ["N", 0.8333, 0.6667, 0.1862], ["N", 0.8333, 0.1667, 0.1862], ["Ga", 0.0, 0.5, 0.2294], ["Ga", 0.1667, 0.8333, 0.2294], ["Ga", 0.0, 0.0, 0.2294], ["Ga", 0.1667, 0.3333, 0.2294], ["Ga", 0.3333, 0.6667, 0.2294], ["Ga", 0.3333, 0.1667, 0.2294], ["Ga", 0.5, 0.5, 0.2294], ["Ga", 0.6667, 0.8333, 0.2294], ["Ga", 0.5, 0.0, 0.2294], ["Ga", 0.6667, 0.3333, 0.2294], ["Ga", 0.8333, 0.6667, 0.2294], ["Ga", 0.8333, 0.1667, 0.2294], ["N", 0.1667, 0.6667, 0.2435], ["N", 0.3333, 1.0, 0.2435], ["N", 0.1667, 0.1667, 0.2435], ["N", 0.3333, 0.5, 0.2435], ["N", 0.5, 0.8333, 0.2435], ["N", 0.5, 0.3333, 0.2435], ["N", 0.6667, 0.6667, 0.2435], ["N", 0.8333, 1.0, 0.2435], ["N", 0.6667, 0.1667, 0.2435], ["N", 0.8333, 0.5, 0.2435], ["N", 0.0, 0.8333, 0.2435], ["N", 1.0, 0.3333, 0.2435], ["H", 0.3333, 1.0, 0.266], ["H", 0.1667, 0.1667, 0.266], ["H", 0.3333, 0.5, 0.266], ["H", 0.5, 0.8333, 0.266], ["H", 0.6667, 0.6667, 0.266], ["H", 0.6667, 0.1667, 0.266], ["H", 0.8333, 0.5, 0.266], ["H", 0.0, 0.8333, 0.266], ["H", 1.0, 0.3333, 0.266], ["O", 0.2155, 0.9727, 0.8311], ["Tm", 0.7927, 0.4589, 0.9343], ["Tm", 0.7362, 0.0617, 0.6905], ["O", 0.3622, 0.148, 0.8772], ["O", 0.5203, 0.3666, 0.7119], ["O", 0.0126, 0.0262, 0.9602], ["O", 0.975, 0.3414, 0.8504], ["O", 0.1433, 0.1635, 0.8299], ["O", 0.1447, 0.0114, 0.7057], ["O", 0.5762, 0.2006, 0.7614], ["O", 0.4779, 0.4412, 0.9622], ["Tm", 0.5131, 0.6785, 0.6916], ["Tm", 0.106, 0.1883, 0.6957], ["O", 0.2532, 0.5092, 0.7008], ["Tm", 0.9058, 0.8509, 0.6982], ["O", 0.4936, 0.0256, 0.9602], ["O", 0.644, 0.0187, 0.7346], ["Be", 0.9067, 0.3376, 0.7824], ["O", 0.3519, 0.1652, 0.9554], ["Tm", 0.1811, 0.9256, 0.8786], ["Be", 0.7303, 0.8402, 0.8049], ["O", 0.7043, 0.6793, 0.7141], ["O", 0.0693, 0.0002, 0.903], ["Tm", 0.7444, 0.5119, 0.6977], ["O", 0.609, 0.6889, 0.7989], ["Tm", 0.8526, 0.2215, 0.8928], ["O", 0.6826, 0.2054, 0.9171], ["Be", 0.411, 0.3365, 0.7351], ["Be", 0.0021, 0.6221, 0.887], ["Be", 0.6787, 0.0233, 0.8316], ["O", 0.1753, 0.7274, 0.7368], ["Tm", 0.2211, 0.9473, 0.7418], ["Tm", 0.3551, 0.7257, 0.7527], ["O", 0.0582, 0.2742, 0.9043], ["O", 0.8448, 0.9058, 0.7803], ["Be", 0.6428, 0.7262, 0.9336], ["Tm", 0.3873, 0.9357, 0.8131], ["Tm", 0.169, 0.1844, 0.9296], ["O", 0.7116, 0.1446, 0.8555], ["O", 0.589, 0.3916, 0.9161], ["O", 0.2276, 0.4917, 0.7599], ["Tm", 0.1225, 0.5703, 0.8322], ["O", 0.2777, 0.1141, 0.7744], ["O", 0.8437, 0.6769, 0.6648], ["O", 0.1742, 0.8456, 0.6641], ["Tm", 0.6182, 0.588, 0.758], ["O", 0.7855, 0.2865, 0.8054], ["O", 0.4527, 0.3682, 0.7701], ["Be", 0.3791, 0.4711, 0.9413], ["O", 0.406, 0.7952, 0.7049], ["Tm", 0.3588, 0.2131, 0.8355], ["O", 0.9599, 0.7401, 0.7978], ["Be", 0.5102, 0.3248, 0.9471], ["O", 0.2163, 0.4354, 0.8144], ["O", 0.8459, 0.3189, 0.7506], ["Tm", 0.5222, 0.509, 0.8913], ["Be", 0.6285, 0.1786, 0.7965], ["O", 0.5589, 0.7075, 0.8685], ["O", 0.3936, 0.9307, 0.7658], ["Tm", 0.2115, 0.2701, 0.7794], ["O", 0.4841, 0.6336, 0.9274], ["O", 0.7761, 0.0012, 0.9074], ["O", 0.9726, 0.285, 0.7019], ["Tm", 0.8308, 0.0745, 0.7579], ["O", 0.0287, 0.6775, 0.8541], ["Be", 0.9794, 0.758, 0.8313], ["O", 0.8945, 0.0288, 0.7164], ["Be", 0.8301, 0.2693, 0.8355], ["O", 0.4568, 0.6033, 0.7369], ["O", 0.6783, 0.3608, 0.6562], ["O", 0.0061, 0.2567, 0.7797], ["O", 0.1901, 0.8714, 0.9594], ["O", 0.0605, 0.7445, 0.9098], ["Tm", 0.499, 0.2055, 0.6836], ["O", 0.4196, 0.0374, 0.7149], ["Be", 0.7987, 0.3294, 0.6664], ["O", 0.6791, 0.8623, 0.6661], ["O", 0.6088, 0.0257, 0.8031], ["Tm", 0.5139, 0.0959, 0.8867], ["Be", 0.7614, 0.9953, 0.9419], ["Tm", 0.787, 0.8675, 0.874], ["Be", 0.2809, 0.4875, 0.6673], ["Be", 0.2879, 0.4694, 0.7308], ["O", 0.2968, 0.6337, 0.6559], ["O", 0.7398, 0.9279, 0.8328], ["O", 0.7375, 0.2827, 0.6996], ["O", 0.4217, 0.9029, 0.8625], ["O", 0.2567, 0.5677, 0.8686], ["O", 0.7431, 0.4877, 0.7502], ["Tm", 0.9545, 0.8352, 0.9357], ["Be", 0.892, 0.3572, 0.7168], ["O", 0.64, 0.3019, 0.9641], ["O", 0.2101, 0.3863, 0.9592], ["O", 0.9661, 0.4574, 0.9602], ["O", 0.3086, 0.1409, 0.6601], ["O", 0.8378, 0.2101, 0.6548], ["Tm", 0.9708, 0.6088, 0.7569], ["Be", 0.089, 0.0039, 0.8314], ["O", 0.9476, 0.5286, 0.7121], ["O", 0.3193, 0.7163, 0.8094], ["O", 0.5221, 0.0213, 0.6646], ["O", 0.0263, 0.4982, 0.7903], ["Be", 0.2051, 0.7936, 0.9301], ["Be", 0.4513, 0.217, 0.7774], ["Be", 0.5194, 0.0467, 0.7445], ["O", 0.7505, 0.7227, 0.911], ["O", 0.4099, 0.4201, 0.8496], ["Be", 0.1247, 0.435, 0.7848], ["O", 0.2526, 0.6822, 0.9287], ["O", 0.8439, 0.6434, 0.9609], ["O", 0.7039, 0.8457, 0.9576], ["Be", 0.9979, 0.3327, 0.668], ["O", 0.9773, 0.8101, 0.7441], ["O", 0.2569, 0.3027, 0.731], ["Be", 0.7108, 0.3324, 0.7503], ["Tm", 0.4044, 0.7414, 0.8937], ["Tm", 0.434, 0.6137, 0.8278], ["O", 0.9398, 0.4723, 0.9001], ["Tm", 0.1583, 0.6469, 0.6896], ["Be", 0.1745, 0.9941, 0.6717], ["Tm", 0.1723, 0.3398, 0.8602], ["O", 0.9765, 0.464, 0.6592], ["O", 0.1417, 0.3351, 0.6572], ["O", 0.4987, 0.184, 0.8114], ["O", 0.4398, 0.5043, 0.6611], ["Be", 0.9293, 0.8291, 0.7749], ["Be", 0.6448, 0.1564, 0.9504], ["Be", 0.349, 0.0114, 0.9477], ["Tm", 0.1107, 0.4692, 0.9289], ["O", 0.3324, 0.9472, 0.9146], ["Be", 0.4314, 0.9331, 0.6925], ["O", 0.3257, 0.3836, 0.9107], ["O", 0.9646, 0.8765, 0.8477], ["O", 0.0253, 0.0063, 0.6609], ["O", 0.7703, 0.1194, 0.9609]]}, "structure_after_r2scan": {"lattice_angstrom": [[9.567, 5.524, 0.0], [-9.567, 5.524, 0.0], [0.0, 0.0, 45.293]], "sites_fractional": [["Ga", 0.9973, 0.4988, 0.618], ["Ga", 0.1655, 0.8334, 0.6221], ["Ga", 1.0, 0.0007, 0.6205], ["Ga", 0.1625, 0.3319, 0.6157], ["Ga", 0.3283, 0.6654, 0.6169], ["Ga", 0.3278, 0.1643, 0.6192], ["Ga", 0.4904, 0.5019, 0.6213], ["Ga", 0.6685, 0.8375, 0.6239], ["Ga", 0.5002, 0.0006, 0.6221], ["Ga", 0.6644, 0.3403, 0.6156], ["Ga", 0.8349, 0.6692, 0.6234], ["Ga", 0.8305, 0.1698, 0.6147], ["N", 0.1613, 0.6688, 0.605], ["N", 0.3337, 0.9985, 0.6064], ["N", 0.1639, 0.1652, 0.6045], ["N", 0.3291, 0.499, 0.6031], ["N", 0.5018, 0.8356, 0.6071], ["N", 0.4929, 0.3356, 0.6058], ["N", 0.665, 0.6682, 0.6084], ["N", 0.8321, 1.0, 0.6062], ["N", 0.6597, 0.167, 0.6044], ["N", 0.8343, 0.5064, 0.6047], ["N", 0.9994, 0.8339, 0.6065], ["N", 0.9985, 0.3351, 0.6025], ["Ga", 0.1656, 0.6676, 0.5622], ["Ga", 0.3335, 0.9989, 0.5631], ["Ga", 0.1661, 0.1657, 0.5618], ["Ga", 0.3336, 0.5, 0.5613], ["Ga", 0.5017, 0.8347, 0.5632], ["Ga", 0.4978, 0.334, 0.5624], ["Ga", 0.667, 0.6672, 0.5641], ["Ga", 0.8332, 0.9984, 0.5627], ["Ga", 0.6643, 0.1657, 0.5616], ["Ga", 0.8345, 0.5026, 0.562], ["Ga", 0.9999, 0.8326, 0.5634], ["Ga", 0.0005, 0.3344, 0.5606], ["N", 0.0, 0.5, 0.548], ["N", 0.1667, 0.8333, 0.548], ["N", 0.0, 0.0, 0.548], ["N", 0.1667, 0.3333, 0.548], ["N", 0.3333, 0.6667, 0.548], ["N", 0.3333, 0.1667, 0.548], ["N", 0.5, 0.5, 0.548], ["N", 0.6667, 0.8333, 0.548], ["N", 0.5, 0.0, 0.548], ["N", 0.6667, 0.3333, 0.548], ["N", 0.8333, 0.6667, 0.548], ["N", 0.8333, 0.1667, 0.548], ["Ga", 0.0, 0.5, 0.5048], ["Ga", 0.1667, 0.8333, 0.5048], ["Ga", 0.0, 0.0, 0.5048], ["Ga", 0.1667, 0.3333, 0.5048], ["Ga", 0.3333, 0.6667, 0.5048], ["Ga", 0.3333, 0.1667, 0.5048], ["Ga", 0.5, 0.5, 0.5048], ["Ga", 0.6667, 0.8333, 0.5048], ["Ga", 0.5, 0.0, 0.5048], ["Ga", 0.6667, 0.3333, 0.5048], ["Ga", 0.8333, 0.6667, 0.5048], ["Ga", 0.8333, 0.1667, 0.5048], ["N", 0.1667, 0.6667, 0.4907], ["N", 0.3333, 1.0, 0.4907], ["N", 0.1667, 0.1667, 0.4907], ["N", 0.3333, 0.5, 0.4907], ["N", 0.5, 0.8333, 0.4907], ["N", 0.5, 0.3333, 0.4907], ["N", 0.6667, 0.6667, 0.4907], ["N", 0.8333, 1.0, 0.4907], ["N", 0.6667, 0.1667, 0.4907], ["N", 0.8333, 0.5, 0.4907], ["N", 0.0, 0.8333, 0.4907], ["N", 1.0, 0.3333, 0.4907], ["Ga", 0.1667, 0.6667, 0.4474], ["Ga", 0.3333, 1.0, 0.4474], ["Ga", 0.1667, 0.1667, 0.4474], ["Ga", 0.3333, 0.5, 0.4474], ["Ga", 0.5, 0.8333, 0.4474], ["Ga", 0.5, 0.3333, 0.4474], ["Ga", 0.6667, 0.6667, 0.4474], ["Ga", 0.8333, 1.0, 0.4474], ["Ga", 0.6667, 0.1667, 0.4474], ["Ga", 0.8333, 0.5, 0.4474], ["Ga", 0.0, 0.8333, 0.4474], ["Ga", 1.0, 0.3333, 0.4474], ["N", 0.0, 0.5, 0.4333], ["N", 0.1667, 0.8333, 0.4333], ["N", 0.0, 0.0, 0.4333], ["N", 0.1667, 0.3333, 0.4333], ["N", 0.3333, 0.6667, 0.4333], ["N", 0.3333, 0.1667, 0.4333], ["N", 0.5, 0.5, 0.4333], ["N", 0.6667, 0.8333, 0.4333], ["N", 0.5, 0.0, 0.4333], ["N", 0.6667, 0.3333, 0.4333], ["N", 0.8333, 0.6667, 0.4333], ["N", 0.8333, 0.1667, 0.4333], ["Ga", 0.0, 0.5, 0.3901], ["Ga", 0.1667, 0.8333, 0.3901], ["Ga", 0.0, 0.0, 0.3901], ["Ga", 0.1667, 0.3333, 0.3901], ["Ga", 0.3333, 0.6667, 0.3901], ["Ga", 0.3333, 0.1667, 0.3901], ["Ga", 0.5, 0.5, 0.3901], ["Ga", 0.6667, 0.8333, 0.3901], ["Ga", 0.5, 0.0, 0.3901], ["Ga", 0.6667, 0.3333, 0.3901], ["Ga", 0.8333, 0.6667, 0.3901], ["Ga", 0.8333, 0.1667, 0.3901], ["N", 0.1667, 0.6667, 0.376], ["N", 0.3333, 1.0, 0.376], ["N", 0.1667, 0.1667, 0.376], ["N", 0.3333, 0.5, 0.376], ["N", 0.5, 0.8333, 0.376], ["N", 0.5, 0.3333, 0.376], ["N", 0.6667, 0.6667, 0.376], ["N", 0.8333, 1.0, 0.376], ["N", 0.6667, 0.1667, 0.376], ["N", 0.8333, 0.5, 0.376], ["N", 0.0, 0.8333, 0.376], ["N", 1.0, 0.3333, 0.376], ["H", 0.3333, 1.0, 0.3534], ["H", 0.1667, 0.1667, 0.3534], ["H", 0.3333, 0.5, 0.3534], ["H", 0.5, 0.8333, 0.3534], ["H", 0.6667, 0.6667, 0.3534], ["H", 0.6667, 0.1667, 0.3534], ["H", 0.8333, 0.5, 0.3534], ["H", 0.0, 0.8333, 0.3534], ["H", 1.0, 0.3333, 0.3534], ["Ga", 0.9951, 0.4911, 0.9989], ["Ga", 0.1696, 0.8365, 0.9992], ["Ga", 0.0054, 0.0061, 0.0001], ["Ga", 0.1733, 0.3392, 0.9987], ["Ga", 0.3356, 0.6678, 0.0055], ["Ga", 0.3392, 0.1677, 0.9979], ["Ga", 0.5025, 0.4931, 0.0006], ["Ga", 0.6751, 0.8334, 0.9982], ["Ga", 0.5025, 0.0035, 0.9999], ["Ga", 0.6664, 0.3288, 0.004], ["Ga", 0.8353, 0.6607, 0.0005], ["Ga", 0.8306, 0.1606, 0.9996], ["N", 0.1652, 0.6644, 0.0126], ["N", 0.3348, 0.0006, 0.0144], ["N", 0.1753, 0.173, 0.0131], ["N", 0.339, 0.5033, 0.0146], ["N", 0.5055, 0.8347, 0.0124], ["N", 0.4993, 0.3285, 0.016], ["N", 0.6678, 0.6644, 0.0133], ["N", 0.8356, 0.9979, 0.0145], ["N", 0.6689, 0.163, 0.016], ["N", 0.8354, 0.4965, 0.0155], ["N", 0.0018, 0.8341, 0.0135], ["N", 0.0015, 0.3278, 0.0133], ["Ga", 0.1646, 0.6664, 0.0573], ["Ga", 0.3336, 0.0011, 0.057], ["Ga", 0.1686, 0.1678, 0.0565], ["Ga", 0.3338, 0.4988, 0.0579], ["Ga", 0.5027, 0.8355, 0.0572], ["Ga", 0.4989, 0.3318, 0.0581], ["Ga", 0.6669, 0.6666, 0.0567], ["Ga", 0.8339, 0.0002, 0.0571], ["Ga", 0.6673, 0.1661, 0.058], ["Ga", 0.8338, 0.4998, 0.0579], ["Ga", 0.0001, 0.8338, 0.0568], ["Ga", 0.9998, 0.3319, 0.0566], ["N", 0.0, 0.5, 0.0715], ["N", 0.1667, 0.8333, 0.0715], ["N", 0.0, 0.0, 0.0715], ["N", 0.1667, 0.3333, 0.0715], ["N", 0.3333, 0.6667, 0.0715], ["N", 0.3333, 0.1667, 0.0715], ["N", 0.5, 0.5, 0.0715], ["N", 0.6667, 0.8333, 0.0715], ["N", 0.5, 0.0, 0.0715], ["N", 0.6667, 0.3333, 0.0715], ["N", 0.8333, 0.6667, 0.0715], ["N", 0.8333, 0.1667, 0.0715], ["Ga", 0.0, 0.5, 0.1147], ["Ga", 0.1667, 0.8333, 0.1147], ["Ga", 0.0, 0.0, 0.1147], ["Ga", 0.1667, 0.3333, 0.1147], ["Ga", 0.3333, 0.6667, 0.1147], ["Ga", 0.3333, 0.1667, 0.1147], ["Ga", 0.5, 0.5, 0.1147], ["Ga", 0.6667, 0.8333, 0.1147], ["Ga", 0.5, 0.0, 0.1147], ["Ga", 0.6667, 0.3333, 0.1147], ["Ga", 0.8333, 0.6667, 0.1147], ["Ga", 0.8333, 0.1667, 0.1147], ["N", 0.1667, 0.6667, 0.1288], ["N", 0.3333, 1.0, 0.1288], ["N", 0.1667, 0.1667, 0.1288], ["N", 0.3333, 0.5, 0.1288], ["N", 0.5, 0.8333, 0.1288], ["N", 0.5, 0.3333, 0.1288], ["N", 0.6667, 0.6667, 0.1288], ["N", 0.8333, 1.0, 0.1288], ["N", 0.6667, 0.1667, 0.1288], ["N", 0.8333, 0.5, 0.1288], ["N", 0.0, 0.8333, 0.1288], ["N", 1.0, 0.3333, 0.1288], ["Ga", 0.1667, 0.6667, 0.172], ["Ga", 0.3333, 1.0, 0.172], ["Ga", 0.1667, 0.1667, 0.172], ["Ga", 0.3333, 0.5, 0.172], ["Ga", 0.5, 0.8333, 0.172], ["Ga", 0.5, 0.3333, 0.172], ["Ga", 0.6667, 0.6667, 0.172], ["Ga", 0.8333, 1.0, 0.172], ["Ga", 0.6667, 0.1667, 0.172], ["Ga", 0.8333, 0.5, 0.172], ["Ga", 0.0, 0.8333, 0.172], ["Ga", 1.0, 0.3333, 0.172], ["N", 0.0, 0.5, 0.1862], ["N", 0.1667, 0.8333, 0.1862], ["N", 0.0, 0.0, 0.1862], ["N", 0.1667, 0.3333, 0.1862], ["N", 0.3333, 0.6667, 0.1862], ["N", 0.3333, 0.1667, 0.1862], ["N", 0.5, 0.5, 0.1862], ["N", 0.6667, 0.8333, 0.1862], ["N", 0.5, 0.0, 0.1862], ["N", 0.6667, 0.3333, 0.1862], ["N", 0.8333, 0.6667, 0.1862], ["N", 0.8333, 0.1667, 0.1862], ["Ga", 0.0, 0.5, 0.2294], ["Ga", 0.1667, 0.8333, 0.2294], ["Ga", 0.0, 0.0, 0.2294], ["Ga", 0.1667, 0.3333, 0.2294], ["Ga", 0.3333, 0.6667, 0.2294], ["Ga", 0.3333, 0.1667, 0.2294], ["Ga", 0.5, 0.5, 0.2294], ["Ga", 0.6667, 0.8333, 0.2294], ["Ga", 0.5, 0.0, 0.2294], ["Ga", 0.6667, 0.3333, 0.2294], ["Ga", 0.8333, 0.6667, 0.2294], ["Ga", 0.8333, 0.1667, 0.2294], ["N", 0.1667, 0.6667, 0.2435], ["N", 0.3333, 1.0, 0.2435], ["N", 0.1667, 0.1667, 0.2435], ["N", 0.3333, 0.5, 0.2435], ["N", 0.5, 0.8333, 0.2435], ["N", 0.5, 0.3333, 0.2435], ["N", 0.6667, 0.6667, 0.2435], ["N", 0.8333, 1.0, 0.2435], ["N", 0.6667, 0.1667, 0.2435], ["N", 0.8333, 0.5, 0.2435], ["N", 0.0, 0.8333, 0.2435], ["N", 1.0, 0.3333, 0.2435], ["H", 0.3333, 1.0, 0.266], ["H", 0.1667, 0.1667, 0.266], ["H", 0.3333, 0.5, 0.266], ["H", 0.5, 0.8333, 0.266], ["H", 0.6667, 0.6667, 0.266], ["H", 0.6667, 0.1667, 0.266], ["H", 0.8333, 0.5, 0.266], ["H", 0.0, 0.8333, 0.266], ["H", 1.0, 0.3333, 0.266], ["O", 0.2191, 0.9703, 0.8303], ["Tm", 0.7963, 0.4581, 0.9337], ["Tm", 0.7412, 0.0624, 0.6909], ["O", 0.3619, 0.1447, 0.8765], ["O", 0.5234, 0.3659, 0.7118], ["O", 0.0172, 0.0271, 0.9601], ["O", 0.9783, 0.3396, 0.8497], ["O", 0.147, 0.1616, 0.8292], ["O", 0.1481, 0.0103, 0.7056], ["O", 0.5789, 0.1978, 0.7609], ["O", 0.4806, 0.4396, 0.962], ["Tm", 0.5172, 0.6763, 0.6914], ["Tm", 0.1095, 0.1893, 0.6959], ["O", 0.2553, 0.5063, 0.7009], ["Tm", 0.9099, 0.8507, 0.6985], ["O", 0.4976, 0.0272, 0.9599], ["O", 0.6457, 0.0151, 0.7346], ["Be", 0.9116, 0.3356, 0.7819], ["O", 0.355, 0.1645, 0.9551], ["Tm", 0.1826, 0.9221, 0.878], ["Be", 0.7358, 0.8384, 0.8051], ["O", 0.7093, 0.678, 0.7139], ["O", 0.0693, 0.9959, 0.9027], ["Tm", 0.7476, 0.5099, 0.6973], ["O", 0.6122, 0.6892, 0.7987], ["Tm", 0.8563, 0.223, 0.892], ["O", 0.6884, 0.2087, 0.9171], ["Be", 0.4168, 0.3369, 0.7355], ["Be", 0.0065, 0.6207, 0.887], ["Be", 0.6849, 0.023, 0.831], ["O", 0.1777, 0.7233, 0.7365], ["Tm", 0.2238, 0.9445, 0.742], ["Tm", 0.3576, 0.7216, 0.7525], ["O", 0.0605, 0.2701, 0.9036], ["O", 0.8478, 0.9002, 0.7801], ["Be", 0.6485, 0.7246, 0.9336], ["Tm", 0.3931, 0.9343, 0.8132], ["Tm", 0.1712, 0.1832, 0.9289], ["O", 0.715, 0.1434, 0.8548], ["O", 0.5899, 0.3875, 0.9158], ["O", 0.2344, 0.4873, 0.7604], ["Tm", 0.124, 0.5674, 0.8324], ["O", 0.2841, 0.1146, 0.7744], ["O", 0.8447, 0.6763, 0.6641], ["O", 0.1745, 0.8443, 0.6637], ["Tm", 0.6249, 0.588, 0.758], ["O", 0.7896, 0.2861, 0.8048], ["O", 0.4587, 0.368, 0.7704], ["Be", 0.3842, 0.4712, 0.941], ["O", 0.4091, 0.7916, 0.7044], ["Tm", 0.3635, 0.2118, 0.8345], ["O", 0.9564, 0.731, 0.798], ["Be", 0.5137, 0.3239, 0.9472], ["O", 0.2195, 0.4342, 0.8148], ["O", 0.8499, 0.3189, 0.7503], ["Tm", 0.5262, 0.5083, 0.8911], ["Be", 0.6336, 0.1761, 0.7959], ["O", 0.562, 0.7069, 0.8683], ["O", 0.3956, 0.9268, 0.7658], ["Tm", 0.2159, 0.2714, 0.7793], ["O", 0.49, 0.6327, 0.9275], ["O", 0.7748, 0.0001, 0.9072], ["O", 0.9729, 0.2826, 0.7012], ["Tm", 0.8298, 0.0703, 0.759], ["O", 0.0303, 0.6768, 0.8544], ["Be", 0.9811, 0.7553, 0.8312], ["O", 0.8965, 0.0279, 0.7167], ["Be", 0.8336, 0.2681, 0.8349], ["O", 0.4614, 0.5999, 0.7366], ["O", 0.6787, 0.3578, 0.656], ["O", 0.009, 0.2553, 0.7795], ["O", 0.1917, 0.8718, 0.9592], ["O", 0.0656, 0.7413, 0.91], ["Tm", 0.4999, 0.2017, 0.6839], ["O", 0.4212, 0.0325, 0.7148], ["Be", 0.7987, 0.3258, 0.6663], ["O", 0.6822, 0.8618, 0.6656], ["O", 0.6177, 0.0239, 0.8019], ["Tm", 0.5156, 0.0968, 0.8872], ["Be", 0.7639, 0.9956, 0.9416], ["Tm", 0.7924, 0.8676, 0.8742], ["Be", 0.2817, 0.4858, 0.6674], ["Be", 0.2935, 0.4672, 0.7307], ["O", 0.2941, 0.629, 0.6555], ["O", 0.7464, 0.9275, 0.8327], ["O", 0.738, 0.2786, 0.6993], ["O", 0.4257, 0.9044, 0.8626], ["O", 0.2554, 0.5661, 0.87], ["O", 0.7455, 0.4847, 0.7498], ["Tm", 0.9609, 0.8344, 0.9362], ["Be", 0.8929, 0.3546, 0.7164], ["O", 0.6439, 0.3033, 0.964], ["O", 0.2113, 0.3833, 0.9588], ["O", 0.9719, 0.4585, 0.9593], ["O", 0.3101, 0.1395, 0.6598], ["O", 0.8383, 0.2083, 0.6544], ["Tm", 0.9725, 0.6029, 0.7569], ["Be", 0.0937, 0.0024, 0.8305], ["O", 0.9488, 0.5261, 0.7116], ["O", 0.3226, 0.7138, 0.8095], ["O", 0.5229, 0.0186, 0.6643], ["O", 0.0316, 0.4961, 0.7901], ["Be", 0.2109, 0.7939, 0.9303], ["Be", 0.4557, 0.2157, 0.7771], ["Be", 0.5212, 0.0425, 0.7444], ["O", 0.7551, 0.7199, 0.9107], ["O", 0.4129, 0.4196, 0.8494], ["Be", 0.13, 0.4339, 0.7852], ["O", 0.2617, 0.6851, 0.9301], ["O", 0.8453, 0.6417, 0.9608], ["O", 0.7088, 0.8461, 0.9572], ["Be", 0.9989, 0.3311, 0.6676], ["O", 0.9818, 0.8072, 0.7443], ["O", 0.2629, 0.3017, 0.7308], ["Be", 0.7138, 0.3301, 0.7503], ["Tm", 0.4095, 0.7426, 0.8938], ["Tm", 0.4381, 0.6129, 0.8274], ["O", 0.9437, 0.4699, 0.8994], ["Tm", 0.159, 0.6439, 0.6895], ["Be", 0.1765, 0.9931, 0.6717], ["Tm", 0.1774, 0.3379, 0.8601], ["O", 0.9771, 0.4619, 0.6588], ["O", 0.1425, 0.3337, 0.6569], ["O", 0.5051, 0.1807, 0.8112], ["O", 0.4407, 0.5034, 0.6605], ["Be", 0.9323, 0.8238, 0.7751], ["Be", 0.6496, 0.1583, 0.9503], ["Be", 0.3519, 0.0114, 0.9477], ["Tm", 0.1191, 0.4712, 0.9276], ["O", 0.3354, 0.9461, 0.9146], ["Be", 0.4348, 0.9301, 0.6924], ["O", 0.3286, 0.3851, 0.9104], ["O", 0.9692, 0.8762, 0.847], ["O", 0.027, 0.0061, 0.6609], ["O", 0.7735, 0.1201, 0.9605]]}, "definitions": "The barrier for holes is the channel's valence edge less the insulator's, and that for electrons is the insulator's conduction edge less the channel's. By our own rule, the glass's valence edge passes over one filled level for every 20 anions, which in oxides usually puts it 0.2 to 0.7 eV under the highest, and with nitrogen can put it further. Its conduction edge passes over up to as many empty levels that are spread over fewer than ten atoms.", "run_times": ["r²SCAN and HSE06 on the channel's crystal in our DFT code (4 atoms): 11 s on 16 vCPUs (Intel Xeon).", "melt, quench and vibrations of the glass with PET-MAD, 6 runs (117 atoms): 2,082 to 2,470 s each on 4 vCPUs (AMD EPYC).", "r²SCAN relaxation of the glass in our DFT code, 6 runs (117 atoms): 96 to 357 s each on 16 vCPUs (AMD EPYC, Intel Xeon).", "levels of the glass in our DFT code, once with HSE06 and twice with dielectric-dependent PBE0, 6 runs (117 atoms): 217 to 625 s each on 16 vCPUs (AMD EPYC, Intel Xeon).", "melt and quench of the insulator on the channel with PET-MAD, 10 runs (303 atoms): 866 to 1,833 s each on 16 vCPUs (AMD EPYC, Intel Xeon).", "r²SCAN relaxation of the stack in our DFT code, 10 runs (393 atoms): 395 to 1,281 s each on 16 vCPUs (AMD EPYC, Intel Xeon)."]}